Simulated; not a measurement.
{"material": "amorphous SiO₂/largely crystalline HfO₂ with an oxide layer of 50% Ce and 50% Ga", "family": "dipole layers between amorphous silica and largely crystalline hafnia", "design": {"dopant": "Ce", "codopant": "Ga", "share": 50}, "added_cations_1e14_per_cm2": {"Ce": 3.63, "Ga": 3.63}, "method": "Learned potentials made this structure. NEP89 quenched the two films, and PET-MAD relaxed them, and then, with every mass set to 25 u, melted the middle of the stack at 5000 K, held it at 3200 K for 4.5 ps, cooled it to 1400 K in 9 ps and then to 100 K, and relaxed it. r²SCAN at 500 eV (PAW, Γ point, dipole correction) then relaxed it for up to 12 steps, towards 0.12 eV/Å. Atoms tagged 0 stayed where the potentials put them, and those tagged 2 moved as one body. The undoped stacks' and crystalline oxides' values were calculated beforehand in the DFT code, with the same PAW files. A threshold shift is the vacuum step of a blank, which is the same stack with a layer of HfO₂, less this stack's.", "check_against_measurements": "This method missed its check: for six elements, differences between mean shifts were 0.32 V off, where 0.25 was allowed and predicting no change gives 0.44. That supports a large change's direction, and not its size. The other quantities are unchecked. No measured shift was compared for Ce. No measured shift was compared for Ga.", "limits": "There is no silicon channel, gate metal or fixed charge, and the layer was put at the interface by hand. The potentials have no explicit long-range electrostatics. PET-MAD's energies favour large dipoles more than r²SCAN's do, so it probably exaggerates differences between layers. The slab's free faces can set its gap. The melt's height is fixed by an assumed volume for each oxide, which the added thickness mostly repeats.", "note": "This is one small glass. Its step scatters from glass to glass by 0.6 to 1.2 V, depending on the layer, so only the mean of many is a prediction. A state's shares are as the DFT code divides it among the atoms, and another division would give other shares.", "zero_of_the_shifts": "The blank only adds HfO₂ to HfO₂, which should shift nothing, yet its vacuum step lies 0.26 ± 0.05 V from that of the stack with no layer, for an unknown cause. So the zero of these shifts is unsure by about that much, and those from the blank were mostly more negative than the measured ones. This layer's mean shift is negative from the blank and positive from the stack with no layer, so the calculation doesn't show which way it moves a threshold.", "threshold_shift_of_all_cells_V": {"mean": -0.253, "standard_error": 0.059, "cells": 126, "mean_from_the_stack_with_no_layer": 0.024}, "r2SCAN": {"vacuum_step_hafnia_less_silica_eV": -0.834, "slab_gap_eV": 0.489, "highest_filled_state_shares": {"Si": 0.0, "O": 0.95, "Hf": 0.04, "Ga": 0.0, "Ce": 0.0}, "lowest_empty_state_shares": {"Si": 0.0, "O": 0.05, "Hf": 0.0, "Ga": 0.0, "Ce": 0.95}, "threshold_shift_V": 0.213, "largest_force_left_eV_per_angstrom": 0.115, "dopants": {"Ce": {"effective_coordination_number": 4.95, "oxygen_bond_angstrom": 2.241, "share_of_its_oxygens_on_Si": 0.58, "share_of_its_oxygens_on_Hf": 0.42}, "Ga": {"effective_coordination_number": 4.26, "oxygen_bond_angstrom": 1.887, "share_of_its_oxygens_on_Si": 0.27, "share_of_its_oxygens_on_Hf": 0.67}}, "Si_O_Si_bridges": 39, "oxygens_on_one_Si": 18, "O_O_bonds": 0}, "structure_from_the_learned_potentials": {"cell_angstrom": [10.5, 10.5, 29.0], "elements": "Si O O Si Si O O O O Si O O O Si O Si O Si O O O O Si O Si Si Si Si O O Si O O O Si Si Si Si O O O O Si O O O Si O O O O O O O O Si O O O O O O O O O Si O Si O Si O Si O O O Hf O O Hf O Hf Hf Hf O O Hf Hf O Hf O O O Hf O Hf O O O O O Hf Hf O O Hf O Hf O O O O O O Hf Hf O O Hf O O O O O Hf O Hf O O O Hf O Hf O O O Hf Hf O O Hf O O O O O O O O Ga O O O O O Ga Ce O Ga Ce Ce O Ce O O O Ga", "tags": "0111101011101010110111000111001100110100100001010011111111011110001000012122112121212112222112111121222122111121111221221211222222122112121121211111111111111111111111", "positions_angstrom": [[6.169, 8.598, 8.384], [0.89, 3.762, 15.303], [9.909, 3.182, 9.5], [9.728, 9.978, 10.812], [8.385, 6.277, 14.375], [3.147, 6.063, 6.625], [2.903, 5.39, 10.931], [7.966, 6.501, 5.882], [5.536, 8.113, 9.808], [8.757, 9.116, 13.436], [3.77, 2.386, 14.491], [3.481, 0.656, 8.045], [7.262, 7.021, 15.317], [1.668, 5.991, 7.315], [6.128, 2.322, 13.01], [1.436, 3.488, 6.016], [3.815, 4.317, 18.688], [4.682, 1.694, 13.295], [7.749, 8.847, 8.576], [4.042, 2.221, 17.165], [5.065, 1.124, 10.051], [1.515, 7.483, 11.363], [9.06, 3.06, 6.362], [9.16, 4.525, 7.006], [2.323, 1.757, 8.233], [9.928, 4.01, 10.884], [4.112, 5.737, 11.999], [1.589, 6.22, 10.344], [2.502, 4.258, 5.003], [5.231, 5.897, 5.225], [8.716, 7.787, 9.316], [8.385, 4.056, 11.328], [0.892, 1.212, 8.754], [1.892, 6.64, 8.795], [6.359, 7.475, 11.065], [0.722, 2.763, 16.604], [6.396, 6.218, 6.369], [0.989, 10.166, 13.171], [6.425, 4.864, 7.306], [9.197, 1.808, 7.395], [10.088, 10.055, 17.522], [5.918, 7.503, 7.225], [6.14, 3.351, 6.729], [2.119, 2.193, 6.68], [5.834, 2.175, 7.799], [3.014, 2.726, 9.413], [3.899, 4.96, 5.652], [3.721, 7.144, 12.752], [10.445, 3.09, 5.421], [4.702, 3.563, 5.98], [1.508, 6.064, 13.617], [3.675, 2.051, 11.967], [0.204, 5.404, 10.49], [0.41, 3.325, 12.01], [5.644, 6.017, 11.422], [4.267, 2.483, 10.478], [5.334, 3.646, 10.619], [9.159, 0.666, 9.875], [7.493, 2.953, 5.847], [0.01, 4.863, 19.026], [7.841, 7.091, 10.504], [9.941, 8.636, 9.924], [4.588, 0.118, 13.66], [9.209, 6.753, 8.213], [0.376, 6.528, 6.395], [5.028, 0.92, 8.463], [8.935, 7.49, 13.4], [9.854, 1.72, 8.878], [5.696, 10.062, 7.963], [9.309, 6.097, 6.765], [1.32, 4.409, 7.376], [2.099, 7.393, 12.882], [7.285, 10.144, 22.179], [5.492, 8.831, 20.313], [2.031, 2.409, 23.945], [5.535, 3.78, 22.47], [4.724, 7.541, 16.038], [1.566, 1.097, 19.276], [3.787, 6.364, 23.572], [10.16, 9.739, 14.035], [2.035, 3.779, 22.472], [6.263, 6.405, 16.979], [9.034, 9.03, 22.472], [3.717, 7.309, 18.619], [5.538, 5.218, 23.996], [7.385, 4.827, 19.684], [0.262, 9.959, 19.403], [7.283, 7.618, 21.988], [0.287, 6.365, 23.572], [0.282, 7.617, 21.988], [9.035, 7.66, 23.945], [4.428, 0.722, 19.2], [7.746, 1.356, 20.134], [5.537, 10.469, 23.995], [6.61, 4.068, 12.202], [7.741, 7.941, 17.755], [9.768, 2.776, 17.347], [8.85, 3.503, 20.407], [2.032, 7.659, 23.947], [0.205, 7.91, 18.708], [2.034, 9.029, 22.474], [7.287, 6.365, 23.571], [3.78, 7.617, 21.989], [9.013, 9.182, 20.382], [0.285, 1.116, 23.57], [0.285, 10.143, 22.182], [0.244, 2.961, 19.542], [7.743, 4.953, 17.665], [1.236, 1.296, 16.186], [6.08, 6.427, 19.137], [0.281, 2.367, 21.986], [2.0, 3.434, 20.433], [5.581, 4.307, 20.485], [0.241, 6.458, 20.048], [5.909, 1.099, 17.53], [9.035, 10.468, 23.996], [3.778, 2.367, 21.986], [3.162, 2.328, 19.16], [0.287, 4.894, 22.182], [2.036, 10.468, 23.996], [2.675, 5.507, 16.326], [5.532, 2.41, 23.941], [2.01, 9.17, 20.326], [4.009, 5.767, 19.983], [2.038, 5.217, 23.997], [3.785, 1.116, 23.57], [9.032, 2.41, 23.941], [3.785, 4.894, 22.182], [5.533, 7.66, 23.944], [9.035, 3.781, 22.47], [7.014, 2.646, 18.818], [7.286, 1.117, 23.568], [3.784, 10.143, 22.182], [9.61, 1.161, 19.762], [1.247, 7.542, 16.122], [5.534, 9.031, 22.471], [3.706, 9.287, 19.316], [7.28, 2.369, 21.985], [5.205, 10.293, 16.241], [7.355, 8.153, 19.695], [9.036, 5.219, 23.996], [2.913, 9.407, 17.406], [7.286, 4.896, 22.18], [2.139, 6.109, 20.428], [1.988, 8.89, 13.514], [5.442, 4.78, 16.381], [4.28, 4.516, 12.996], [8.598, 9.708, 11.939], [3.83, 4.141, 16.821], [7.055, 2.023, 16.236], [6.298, 8.298, 12.427], [7.041, 10.488, 18.884], [9.625, 5.985, 15.409], [1.701, 1.0, 13.662], [1.023, 5.75, 15.412], [9.714, 8.284, 16.693], [8.559, 6.426, 20.12], [2.998, 7.402, 16.866], [5.682, 8.81, 14.442], [2.068, 3.307, 13.277], [0.602, 10.302, 11.6], [3.072, 0.437, 15.735], [7.608, 5.087, 13.648], [7.673, 9.57, 14.531], [1.665, 3.191, 17.85], [7.988, 3.238, 17.108]]}, "structure_after_r2SCAN": {"cell_angstrom": [10.5, 10.5, 29.0], "elements": "Si O O Si Si O O O O Si O O O Si O Si O Si O O O O Si O Si Si Si Si O O Si O O O Si Si Si Si O O O O Si O O O Si O O O O O O O O Si O O O O O O O O O Si O Si O Si O Si O O O Hf O O Hf O Hf Hf Hf O O Hf Hf O Hf O O O Hf O Hf O O O O O Hf Hf O O Hf O Hf O O O O O O Hf Hf O O Hf O O O O O Hf O Hf O O O Hf O Hf O O O Hf Hf O O Hf O O O O O O O O Ga O O O O O Ga Ce O Ga Ce Ce O Ce O O O Ga", "tags": "0111101011101010110111000111001100110100100001010011111111011110001000012122112121212112222112111121222122111121111221221211222222122112121121211111111111111111111111", "positions_angstrom": [[6.169, 8.598, 8.384], [0.665, 4.091, 15.268], [9.884, 3.181, 9.526], [9.635, 10.021, 10.784], [8.164, 6.536, 14.396], [3.147, 6.063, 6.625], [2.805, 5.475, 10.987], [7.966, 6.501, 5.882], [5.507, 8.148, 9.803], [8.608, 9.35, 13.424], [3.614, 2.574, 14.477], [3.481, 0.656, 8.045], [6.997, 7.282, 15.289], [1.668, 5.991, 7.315], [6.003, 2.502, 13.056], [1.436, 3.488, 6.016], [3.388, 4.717, 18.725], [4.541, 1.885, 13.285], [7.749, 8.847, 8.576], [3.682, 2.599, 17.169], [5.024, 1.2, 10.051], [1.44, 7.601, 11.303], [9.06, 3.06, 6.362], [9.16, 4.525, 7.006], [2.323, 1.757, 8.233], [9.865, 4.083, 10.86], [4.003, 5.879, 12.047], [1.518, 6.297, 10.341], [2.502, 4.258, 5.003], [5.231, 5.897, 5.225], [8.688, 7.774, 9.331], [8.327, 4.14, 11.325], [0.892, 1.212, 8.754], [1.892, 6.64, 8.795], [6.303, 7.563, 11.1], [0.391, 3.118, 16.574], [6.396, 6.218, 6.369], [0.857, 10.358, 13.135], [6.425, 4.864, 7.306], [9.197, 1.808, 7.395], [9.705, 10.417, 17.52], [5.918, 7.503, 7.225], [6.14, 3.351, 6.729], [2.119, 2.193, 6.68], [5.834, 2.175, 7.799], [2.999, 2.78, 9.363], [3.899, 4.96, 5.652], [3.595, 7.302, 12.751], [10.445, 3.09, 5.421], [4.702, 3.563, 5.98], [1.328, 6.306, 13.617], [3.572, 2.23, 11.944], [0.12, 5.487, 10.458], [0.346, 3.448, 12.012], [5.547, 6.123, 11.48], [4.225, 2.569, 10.454], [5.279, 3.746, 10.628], [9.085, 0.669, 9.802], [7.493, 2.953, 5.847], [-0.393, 5.272, 19.037], [7.778, 7.126, 10.535], [9.885, 8.644, 9.966], [4.409, 0.308, 13.614], [9.209, 6.753, 8.213], [0.376, 6.528, 6.395], [5.028, 0.92, 8.463], [8.785, 7.731, 13.456], [9.854, 1.72, 8.878], [5.696, 10.062, 7.963], [9.309, 6.097, 6.765], [1.32, 4.409, 7.376], [1.971, 7.577, 12.841], [6.836, 10.561, 22.198], [5.058, 9.206, 20.332], [1.582, 2.825, 23.964], [5.086, 4.197, 22.488], [4.446, 7.924, 16.079], [1.131, 1.497, 19.255], [3.338, 6.78, 23.591], [10.012, 9.988, 13.992], [1.586, 4.195, 22.49], [5.97, 6.754, 16.989], [8.585, 9.447, 22.491], [3.277, 7.706, 18.679], [5.089, 5.635, 24.014], [6.952, 5.221, 19.715], [-0.177, 10.374, 19.416], [6.835, 8.035, 22.007], [-0.162, 6.782, 23.591], [-0.167, 8.034, 22.006], [8.586, 8.076, 23.964], [3.992, 1.108, 19.198], [7.32, 1.76, 20.171], [5.088, 10.885, 24.014], [6.549, 4.209, 12.187], [7.369, 8.325, 17.747], [9.418, 3.164, 17.285], [8.418, 3.904, 20.418], [1.583, 8.075, 23.966], [-0.201, 8.3, 18.739], [1.585, 9.446, 22.492], [6.838, 6.782, 23.59], [3.331, 8.034, 22.008], [8.575, 9.592, 20.392], [-0.164, 1.532, 23.588], [-0.164, 10.56, 22.2], [-0.178, 3.368, 19.532], [7.422, 5.331, 17.699], [0.941, 1.662, 16.152], [5.675, 6.818, 19.096], [-0.168, 2.784, 22.004], [1.561, 3.819, 20.441], [5.146, 4.724, 20.507], [-0.195, 6.848, 20.097], [5.538, 1.492, 17.554], [8.586, 10.885, 24.014], [3.33, 2.784, 22.005], [2.734, 2.724, 19.178], [-0.162, 5.311, 22.201], [1.587, 10.884, 24.015], [2.402, 5.886, 16.331], [5.083, 2.827, 23.96], [1.571, 9.598, 20.344], [3.564, 6.168, 20.03], [1.589, 5.634, 24.016], [3.336, 1.533, 23.589], [8.583, 2.827, 23.96], [3.336, 5.31, 22.201], [5.084, 8.076, 23.962], [8.586, 4.198, 22.488], [6.581, 3.035, 18.837], [6.837, 1.533, 23.587], [3.335, 10.56, 22.201], [9.168, 1.573, 19.734], [0.951, 7.898, 16.117], [5.086, 9.448, 22.49], [3.292, 9.684, 19.381], [6.832, 2.786, 22.004], [4.899, 10.669, 16.229], [6.932, 8.543, 19.698], [8.587, 5.635, 24.014], [2.582, 9.778, 17.416], [6.837, 5.312, 22.198], [1.696, 6.495, 20.478], [1.848, 9.076, 13.455], [5.136, 5.119, 16.418], [4.13, 4.671, 13.06], [8.471, 9.843, 11.892], [3.52, 4.522, 16.882], [6.705, 2.383, 16.26], [6.198, 8.434, 12.432], [6.615, 10.882, 18.928], [9.368, 6.24, 15.465], [1.562, 1.192, 13.643], [0.766, 6.092, 15.402], [9.398, 8.599, 16.734], [8.122, 6.829, 20.143], [2.687, 7.77, 16.89], [5.496, 9.086, 14.434], [1.94, 3.522, 13.332], [0.495, 10.432, 11.56], [2.777, 0.737, 15.783], [7.467, 5.326, 13.624], [7.503, 9.84, 14.484], [1.289, 3.575, 17.843], [7.63, 3.621, 17.111]]}, "run_times": ["melt and quench of 2 cells with the learned potential PET-MAD, 64 runs (166 atoms): 2,570 to 5,156 s each on 4 vCPUs (AMD EPYC, Intel Xeon).", "r²SCAN relaxation, 128 runs (166 atoms): 388 to 4,850 s each on 16 vCPUs (AMD EPYC, Intel Xeon).", "HSE06 single point, 4 runs (166 atoms): 879 to 1,239 s each on 16 vCPUs (AMD EPYC, Intel Xeon)."]}